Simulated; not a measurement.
{"material": "amorphous Sn₆₃Ga₂₇Zn₁₀ oxide", "nominal_atomic_percent": {"Ga": 9.76, "O": 63.83, "Sn": 22.78, "Zn": 3.62}, "how_its_cells_were_made": "The learned potential PET-MAD-S 1.6 cooled 6 melts of about 101 atoms (starting temperature 3100 to 3500 K) at 67 to 78 K/ps, with its pressure corrected to DFT's, to 45% of their starting temperature, and then to 300 K in a few ps. VASP, in r²SCAN+rVV10 without spin, then relaxed each glass's atoms and volume at 0 K. Springs kept the hot anions from pairing. So fast a quench leaves more disorder than a real glass has, and the composition may really crystallise or unmix.", "cell": "Number 1 of 6. One cell's values scatter about the glass's.", "atoms_in_the_cell": {"Ga": 10, "O": 65, "Sn": 23, "Zn": 4}, "structure": {"method": "A learned potential's quench, last relaxed in r²SCAN+rVV10 by our DFT code.", "cubic_cell_side_angstrom": 10.774, "positions_angstrom": {"Ga": [[5.99, 6.86, 8.33], [6.35, 6.6, 0.81], [3.81, 5.49, 10.42], [7.28, 2.11, 2.24], [2.02, 1.13, 6.97], [2.11, 4.0, 6.77], [1.23, 8.01, 10.36], [5.46, 4.64, 6.08], [7.74, 10.13, 4.18], [3.57, 5.41, 4.24]], "O": [[9.74, 9.44, 8.24], [3.48, 2.79, 7.93], [2.01, 1.34, 3.17], [9.16, 6.93, 1.02], [7.09, 6.09, 2.42], [5.27, 2.14, 2.66], [0.89, 3.9, 10.25], [5.36, 2.8, 5.78], [4.92, 0.93, 9.71], [7.49, 1.17, 3.96], [10.46, 1.86, 4.56], [8.07, 8.75, 3.03], [4.87, 7.96, 2.83], [7.77, 7.47, 8.31], [1.98, 7.64, 6.0], [1.84, 5.38, 8.04], [6.45, 0.14, 7.02], [9.1, 2.29, 9.77], [10.32, 6.81, 6.63], [3.79, 3.68, 10.48], [9.68, 9.39, 0.38], [10.65, 10.41, 2.58], [3.16, 3.78, 3.47], [1.06, 10.5, 6.27], [0.15, 8.55, 4.22], [4.57, 6.21, 1.16], [0.93, 7.92, 1.48], [2.4, 6.62, 0.06], [7.99, 3.64, 3.32], [10.62, 7.24, 9.45], [1.87, 0.72, 8.83], [8.78, 1.71, 6.84], [9.03, 10.18, 5.47], [0.94, 2.77, 7.66], [1.1, 4.66, 5.19], [2.18, 9.61, 0.04], [7.8, 7.11, 5.38], [9.97, 6.39, 3.48], [2.75, 1.6, 0.56], [4.23, 0.25, 4.69], [6.1, 9.3, 4.58], [8.9, 4.39, 0.54], [6.96, 8.24, 0.17], [5.39, 5.64, 4.46], [6.55, 2.89, 0.59], [2.34, 6.49, 3.5], [9.03, 4.22, 5.92], [7.74, 10.54, 9.44], [4.35, 6.14, 8.82], [2.14, 8.44, 8.53], [6.63, 5.62, 10.05], [2.72, 9.44, 2.65], [9.09, 4.79, 8.54], [9.08, 1.84, 1.71], [3.61, 5.12, 6.15], [4.89, 7.8, 6.96], [0.11, 3.95, 2.38], [4.86, 8.99, 9.51], [2.42, 2.37, 5.56], [4.73, 10.65, 1.29], [0.29, 1.1, 0.28], [6.57, 2.98, 8.35], [3.83, 0.15, 7.28], [6.57, 5.42, 7.23], [7.25, 0.27, 1.2]], "Sn": [[7.58, 3.84, 9.81], [5.25, 1.7, 7.74], [10.36, 2.99, 0.67], [3.26, 10.08, 9.14], [4.07, 2.15, 4.28], [1.62, 0.13, 1.53], [0.6, 6.67, 4.9], [4.69, 2.09, 0.7], [0.11, 10.55, 4.57], [1.17, 3.09, 3.86], [6.56, 7.3, 3.93], [9.02, 0.49, 0.17], [4.61, 9.91, 3.13], [8.4, 10.63, 7.44], [8.59, 2.56, 4.98], [8.83, 8.0, 9.97], [8.52, 5.97, 6.84], [9.95, 8.32, 2.34], [6.11, 10.06, 10.62], [2.22, 2.6, 9.54], [8.93, 5.22, 2.33], [2.92, 7.49, 1.88], [3.09, 6.91, 7.45]], "Zn": [[5.1, 9.62, 6.35], [9.78, 3.04, 7.81], [0.19, 5.38, 9.05], [0.45, 8.61, 7.28]]}}, "density": {"method": "The volume that VASP's r²SCAN+rVV10 gave after the learned potential's quench.", "known_error": "It was 4% from the measured density (root mean square) in 45 oxide glasses and dense films.", "g_per_cm3": 6.28}, "thermal_conductivity": {"method": "Calculated by the harmonic theory of Allen and Feldman, in r²SCAN+rVV10 without spin, by our plane-wave PAW DFT code. That relaxed the cell's atoms again at its volume, to 0.003 eV/Å, and found its force constants by perturbation theory, at 500 eV and Γ. They were interpolated to 4×4×4 wavevectors, with the long-ranged forces of the Born charges. A mode's diffusivity sums its couplings to the others by the heat flux, and we gave that sum's delta function a Gaussian's standard deviation of 1.1 meV, which is four spacings of the lower half of the modes. The modes have Bose–Einstein statistics, and the structure is frozen at every temperature. Anharmonicity, the long free paths of sound waves, any electrons' heat and a film's interfaces are left out.", "known_error": "It usually reads low, and it failed its check on films. For about 55 bulk oxide glasses at room temperature, it gave a median 0.8 of the measured value, and 0.65 to 1.1 for eight in ten. About a quarter of those were measured as diffusivities, which we multiplied by our own heat capacities. For 19 oxide and nitride films the median was 0.8 too, but that range was 0.5 to 1.6, and it predicted the changes between one laboratory's films no better than assuming none. In–Zn and In–Ga–Zn oxides read 0.45 to 0.75, and no oxide of Hf or Zr could be checked. Other temperatures are nearly unchecked, and the cold values can be much lower still, as Si₃N₄'s was at 100 K.", "at_300_k_w_per_m_k": 0.824, "along_x_y_and_z_at_300_k_w_per_m_k": [0.828, 0.802, 0.843], "by_temperature_w_per_m_k": {"100 K": 0.454, "150 K": 0.602, "200 K": 0.703, "250 K": 0.774, "300 K": 0.824, "400 K": 0.886, "500 K": 0.92, "600 K": 0.94}}, "dielectric_response": {"method": "Perturbation theory in r²SCAN+rVV10 by our DFT code, on a shifted 2×2×2 mesh, with the ions' part from the harmonic modes at Γ. One soft mode can dominate that part in a cell.", "known_error": "These weren't themselves checked against measurements. In 356 oxide cells both constants were a median 2% above those of a method in VASP, whose static constant erred by about 25% against measured oxides. That one was 1.6 to 1.8 times too high for five of nine films with much La or Zr, and only 0.4 to 0.6 of the four highest measured constants, those of Nb₂O₅, SrTa₂O₆, LaLuO₃ and a bismuth borate.", "electronic_dielectric_constant": 4.17, "static_dielectric_constant": 14.8, "mean_born_charges_e": {"Ga": 3.05, "O": -2.06, "Sn": 4.1, "Zn": 2.34}}, "run_times": ["r²SCAN+rVV10 relaxation, perturbation theory with a field and Allen–Feldman sums in our DFT code (102 atoms): 818 s on 16 vCPUs (AMD EPYC)."]}